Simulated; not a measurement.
{"formula": "YRhTe", "space_group": "F-43m", "property": "Pockels effect", "method": {"name": "r²SCAN perturbation theory for χ⁽²⁾, the Raman tensors, the Born charges and the vibrations at Γ, in a clamped cell at 0 K and at low optical frequency", "program": "The DFT code, with our own scripts for combining those by Veithen, Gonze and Ghosez's formula", "known_error": "The error of these figures isn't known, since our tests against measurement counted no such run."}, "notes": ["A direction in square brackets is a lattice vector's.", "The values leave out spin–orbit coupling."], "caution": "Some of these results are doubtful; see the notes after them.", "values": {"largest_r_pm_per_V": null, "largest_n3r_pm_per_V": null, "largest_n3r_over_the_permittivity_along_the_field_pm_per_V": null}, "structure": {"cell": {"a": 6.501}, "sites": [["Y", "4a", 0, 0, 0], ["Rh", "4c", 0.25, 0.25, 0.25], ["Te", "4b", 0.5, 0.5, 0.5]], "relaxed_in": "r²SCAN", "starting_structure": "a calculated one from the Alexandria database"}, "ground_state": {"method": "r²SCAN", "program": "dft", "energy_above_hull_meV_per_atom": 0, "magnetic_order": "none"}, "notes_on_the_results": {"notes": ["This run failed a check, so its figures are only in these notes, as calculated, and aren't given as values. In r²SCAN the least direct gap is only 0.61 eV, under our limit of 0.7 eV, below which a response of third order depends strongly on the gap, and may not be converged.", "The electrons' response keeps r²SCAN's own gap, which is about 0.6 eV on its k-mesh, though a mesh can miss the band edges. The cell is clamped, as above its acoustic resonances, so the part that a piezoelectric strain adds is left out.", "r in pm/V, with its electrons' and its ions' parts in brackets, and x, y and z along a, b and c: r₄₁ = +7.44 (+10.0, −2.58), and symmetry gives the rest.", "The largest coefficient for any polarisation of the light and direction of the field is 8.59 pm/V, for light polarised along [111] and a field along [111]. The clamped permittivity along that field is 19.0.", "Of that coefficient, taken as positive, the electrons give +11.6 pm/V and the ions −2.98. The ions' largest parts come from the vibrations at 136 cm⁻¹ (−2.63 pm/V, with its kinetic energy 52% on Rh and 48% on Te) and 184 cm⁻¹ (−0.35 pm/V, with 72% on Y, 16% on Rh and 12% on Te).", "The electrons' refractive index n at low frequency is 3.868. A field E changes the refractive index n by −n³rE/2.", "The product n³r reaches 497 pm/V, for about the same light and field as r.", "The ratio of n³r to the clamped permittivity along the field reaches 26.2 pm/V, for about the same light and field as r.", "The remaining notes are on the crystal's structure and ground state.", "Without spin–orbit coupling, a narrow gap in r²SCAN of a compound of Sb, Te, Hg or Tl can be too wide as well as too narrow."]}, "run_times": {"this_property": ["r²SCAN DFPT Raman tensors and χ⁽²⁾ with their ground state (3 atoms, 5×5×5 k-mesh, 13×13×13 k-mesh for the density and further k-points of its own for the field's response): 87 s on 16 vCPUs (Intel Xeon).", "r²SCAN DFPT Γ-point phonons, permittivity and Born charges with their ground state (3 atoms, 8×8×8 k-mesh, 14×14×14 k-mesh for the density and further k-points of its own for the field's response): 41 s on 4 vCPUs (AMD EPYC).", "Together these used 26 vCPU-minutes."]}}